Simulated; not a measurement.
{"title": "A matched pair for the selective deposition of La₂O₃: LaCp₃, with aniline as the inhibitor, on TiN(100) and on Si₃N₄", "precursor": "LaCp₃ [tris(cyclopentadienyl)lanthanum]", "inhibitor": "aniline", "co-reactant": "H₂O [water]", "series": ["Selective deposition: each precursor, after aniline, on two surfaces. The first is bare TiN(100), and the second is amorphous Si₃N₄ with 4.3 NH₂ and 4.3 NH per nm²"], "method": "Plane-wave PAW DFT, on periodic slabs. Learned potentials quenched any glass and proposed the poses and paths, and r²SCAN+rVV10 refined the lowest, so it gives the structures, bond lengths and charges. The other functionals' energies are single points on those structures, with hybrids only where the slab has a gap. A lower pose or path may exist, and only a few sorts of first reaction were searched. On a layer those were up to three sorts at what is left of the surface, and one attack on the inhibitor.", "known_errors": "Such calculations failed our test of whether they predict a measured selectivity. A kinetic rule, which we fixed beforehand, turned their energies into a call of growth on one surface, on the other, or with no selectivity. It was right for 22 of 50 published cases (44%), where always saying “no selectivity” is right for 25. Of the 25 selective cases it got 6 and had 3 backwards, and it called 9 of the other 25 selective. Where all the functionals agreed it was right for 19 of 38. On 24 further cases it got 11, as does that same guess. This tests the slabs, the energies and that rule together, and says nothing of any one energy's accuracy. The simpler comparisons of rates that are given here weren't tested themselves, and neither they nor the methods' agreement should be read as a forecast of whether or where a film grows. Each surface is one small, ideal patch, which is taken to stay as it is. A rate is that of the most reactive site that was found, however scarce, so a face with few such sites can seem as reactive as one with many. Steps, grain boundaries, dirt, later reactions, the precursor's decomposition in the gas and the growth of nuclei are left out, so a ratio of first steps' rates isn't a film's selectivity. This method's transition states missed our check against measurements: r²SCAN+rVV10 put 18 of 19, mostly of small molecules on silicon and metals, lower against the gas than experiments do, and was off by 0.38 eV on average (76% of their mean size, or 3.7 decades in a rate at 250 °C), and rev-vdW-DF2 by 0.30 eV (59%). A second check judged r²SCAN+rVV10's mean errors by pass marks that we fixed beforehand. Its measurements are mostly of small molecules, and its desorptions mostly of weakly bound ones, near 200 K. The 55 free-energy barriers to desorption from metals were 22% off, mostly too high, which passes, but is no better than guessing one value for all (rev-vdW-DF2 was 30% off, mostly too low, and misses). Without Au and Ag r²SCAN+rVV10's error is 32%, which would miss. The 31 on bare oxides and graphite were 18% off, which passes (rev-vdW-DF2 was 29% off, and misses). The 20 prefactors of desorption were 1.5 decades off, mostly too high, which only just passes, but is no better than guessing one value for all. The 16 free-energy barriers to a first reaction on metals were 26% off, mostly too low, which misses (rev-vdW-DF2 was 26% off, mostly too low, and misses). The 14 free-energy barriers to a layer's decomposition on metals were 51% off, mostly too high, which misses, and is no better than guessing one value for all (rev-vdW-DF2 was 50% off, and misses). The worst was four times too high, in a perfect layer that left its fragments no free site, and 3 more layers gave no value. The 10 chances that a precursor reacts at a collision were 4.2 decades off, too high in 8, which misses, and is no better than guessing one value for all (rev-vdW-DF2 was 4.0 decades off, too high in 8, and misses). About half of those references are our estimates from the dose that saturates a face, whereas the calculation is for its best site. The 12 chances that H₂ or CH₄ reacts at a collision with a metal were 1.6 decades off, too high in 12, which passes (rev-vdW-DF2 was 1.0 decades off, too high in 10, and passes). The 43 full layers' densities were 27% off, which misses. On metals the outcome was right for 42 of 43 molecules that react on heating, and 18 of 27 that leave whole, which misses. Another 5 of its slowest cases hadn't ended. No rate was checked for a precursor of Mo, Ru or Hf, on a native oxide, or for any precursor on a layer. The Si₃N₄ slab isn't in its lowest form. The values here count from the slab as it was prepared, unless they say otherwise.", "definitions": "Energies are electronic ones, in eV, with no zero-point term. A binding energy, a top and a reaction energy count from the surface and the molecule apart, and are negative where they lie lower. A reaction's top is its highest saddle, or what stands in for one, and its products may lie higher still. Its barrier is that top above the whole molecule's bound state, as it's given. No barrier was searched between that state and the gas or a path's start, so the desorption barrier is taken as the binding's size. A reaction's values are those of the site where its path was followed, and its product may lie lower at another. A table of the fastest reaction's rates takes each method's own fastest at each temperature. But on a layer each reaction's way in from the gas was followed too, and gives the top where it's the harder step. A layer's loss counts from the intact layer, with any co-reactant apart. It's that of one of the better-held molecules, so a weaker one may go sooner, and the last ones later. A method that has no value for it is given r²SCAN+rVV10's in the fates. Those and the uptakes are a freshly dosed layer's, before any co-reactant. A star marks what is bound to the surface, and ·H a molecule or ligand that has taken up a hydrogen.", "rates": {"about": "Rates are by transition-state theory, from each named method's energies on r²SCAN+rVV10's structures, with a value for each temperature. The spread is the range of the methods' logarithms. rev-vdW-DF2 and optB88-vdW are close kin, so their agreement shows little. Gases are ideal, with their translation, rigid rotation, symmetry number and spin. Calculated vibrations are r²SCAN+rVV10's harmonic ones, of the whole molecule and of the surface's light atoms that it engages. A small imaginary one counts as real, and any under 50 cm⁻¹ is raised to that. Estimated vibrations come from a rule of ours, which turns a gas's rigid motions into soft vibrations and is fitted to calculated ones, so their prefactors are only typical ones. On 919 calculated states, most of them outside that fit, it misses the free energy's thermal part by 12% on average (about 13-fold in a rate at 280 °C), and by far more with bulky ligands, so it's shifted to match a like calculated state where there is one. For a bulky precursor that is bonded or reacting on an insulator's layer, that shift instead comes from fits of ours to how tightly its structure is held, made on about 4,000 calculated states. With each face left out in turn, they miss those states' thermal part by 5% on average (about threefold in a rate at 250 °C). They're less sure in the most crowded states, and at a top that is no saddle. On a conductor's layer the same fits are used, and are less sure, since they were made on insulators. They're corrected there by half of their mean miss on the clean face, for that precursor or else for others. Every site is taken to cover 0.2 nm², to match the calculated one, to ignore its neighbours and to trap each molecule that strikes it while it's empty. Desorption follows from that by detailed balance. “At once” marks a constant over kT/h, about 10¹³ s⁻¹, where this theory fails and no spread is given. A reaction's rate is how fast an unreacted site is converted for good, if that were its only reaction. A product can fall back until its by-product leaves, or until a further step uses it up, which is assumed to take a second. Only the time that a site spends unreacted is counted, so a rate can exceed that step's. A layer's group that leaves as a molecule counts as lost only once it's in the gas. An H atom that splits off an arriving molecule on a metal is assumed not to return. The rate includes the wait for a molecule, so it can't exceed the collisions, and methods that all reach that limit may still differ on the barrier. Tunnelling, other conformers and a weakly bound molecule's free gliding are left out, so the spread isn't the whole error. These are single steps on an ideal face, and not rates of growth.", "celsius": [150, 250, 350], "pressures_Pa": {"precursor": 10, "inhibitor": 100, "co-reactant": 100}}, "surfaces": {"TiN(100)": {"is": "bare TiN(100)", "work_function_eV": {"r²SCAN+rVV10": 2.79}}, "Si₃N₄": {"is": "amorphous Si₃N₄ with 4.3 NH₂ and 4.3 NH per nm²", "note": "This is one patch of 1.2 nm² of one glass, whose sites differ from each other and from other patches'. Its top has tetrahedra that share an edge, which may be unusually reactive.", "slab's_band_edges_from_the_vacuum_eV": {"r²SCAN+rVV10": {"highest_filled": -4.53, "lowest_empty": -0.76}, "HSE06-D3(BJ)": {"highest_filled": -5.15, "lowest_empty": -0.75}}}}, "precursor_on_the_clean_surfaces": {"TiN(100)": {"cell": "1.16 nm², 104 atoms before the gas, 3×3 k-points and 510 eV", "whole_molecule": {"held_by": "1 bond between its La and the face's N", "shortest_distances_Å": {"its La to the face's N": 3.14}, "bader_charge_of_the_bound_molecule_e": -0.13, "binding_energy_eV": {"r²SCAN+rVV10": -1.31, "rev-vdW-DF2": -1.02, "optB88-vdW": -1.3, "spread": "0.29 eV (22%)"}, "vibrations": "calculated", "desorption": {"log10_prefactor_per_second_at_250_C": 18.5, "log10_rate_constant_per_second": {"r²SCAN+rVV10": [4.1, 6.9, 8.7], "rev-vdW-DF2": [7.6, 9.7, 11.1], "optB88-vdW": [4.2, 7.0, 8.8], "spread": [2.8, 2.4]}}}, "fastest_reaction_by_r²SCAN+rVV10_at_250_C": {"equation": "LaCp₃ → C₁₅H₁₄La* + H*, by C–H scission, on the face's metal atoms", "doubts": ["Some of these results are doubtful; see the notes after them."], "sort": "scission of one of its C–H bonds on the face's metal atoms", "lengths_at_its_top_Å": {"C–H, parting": 1.46}, "bader_charge_of_the_gas's_atoms_at_its_end_e": -1.18, "reaction_energy_eV": {"r²SCAN+rVV10": -1.32, "rev-vdW-DF2": -0.83, "optB88-vdW": -1.23, "spread": "0.49 eV (37%)"}, "vibrations": "calculated", "log10_prefactor_per_second_at_250_C": 13.6, "notes_on_the_results": {"doubts": ["By r²SCAN+rVV10 at 250 °C its H could return within a second, so its rate holds only if that H is carried off."]}}, "other_reactions": [{"equation": "LaCp₃ → La(C₅H₅)₂* + C₅H₅*", "doubts": ["Some of these results are doubtful; see the notes after them."], "r²SCAN+rVV10": {"reaction_energy_eV": -1.05}, "notes_on_the_results": {"doubts": ["At 250 °C its product mostly falls back.", "On its path the molecule comes near its periodic image, so the values include that contact."]}}, {"equation": "LaCp₃ → C₁₅H₁₄La* + H*, by C–H scission, with the H going to the face's N", "r²SCAN+rVV10": {"reaction_energy_eV": -0.58}, "notes_on_the_results": {"doubts": ["At 250 °C its product mostly falls back."]}}]}, "Si₃N₄": {"cell": "1.16 nm², 105 atoms before the gas, 1×1 k-points and 510 eV", "whole_molecule": {"held_by": "1 bond between its La and the face's N", "shortest_distances_Å": {"its La to the face's N": 2.73}, "its_most_stretched_bond": "La–C, by 3%", "bader_charge_of_the_bound_molecule_e": -0.05, "binding_energy_eV": {"r²SCAN+rVV10": -1.56, "rev-vdW-DF2": -1.41, "optB88-vdW": -1.74, "HSE06-D3(BJ)": -1.73, "ωB97M-V": -1.69, "spread": "0.33 eV (21%)"}, "vibrations": "calculated", "desorption": {"log10_prefactor_per_second_at_250_C": 18.8, "log10_rate_constant_per_second": {"r²SCAN+rVV10": [1.7, 4.9, 7.2], "rev-vdW-DF2": [3.3, 6.3, 8.3], "optB88-vdW": [-0.6, 3.2, 5.7], "HSE06-D3(BJ)": [-0.5, 3.2, 5.7], "ωB97M-V": [0.1, 3.7, 6.1], "spread": [2.6]}}}, "fastest_reaction_by_r²SCAN+rVV10_at_250_C": {"equation": "N–H* + LaCp₃ → N–La(C₅H₅)₂* + CpH", "doubts": ["Some of these results are doubtful; see the notes after them."], "sort": "exchange of its C₅H₅ with the face's N–H", "lengths_at_its_top_Å": {"N–H, parting": 1.49, "H–C, forming": 1.29, "La–N, forming": 2.52}, "reaction_energy_with_the_by_product_in_the_gas_eV": {"r²SCAN+rVV10": -0.22, "rev-vdW-DF2": -0.24, "optB88-vdW": -0.46, "HSE06-D3(BJ)": -0.5, "ωB97M-V": -0.34, "spread": "0.28 eV (127%)"}, "desorption_barrier_of_the_by_product_eV": {"r²SCAN+rVV10": 0.58, "rev-vdW-DF2": 0.49, "optB88-vdW": 0.65, "HSE06-D3(BJ)": 0.55, "ωB97M-V": 0.64, "spread": "0.16 eV (28%)"}, "vibrations": "calculated", "log10_prefactor_per_second_at_250_C": 13.3, "notes_on_the_results": {"doubts": ["On its path the molecule comes near its periodic image, so the values include that contact."]}}}}, "inhibitor_on_the_clean_surfaces": {"TiN(100)": {"cell": "1.16 nm², 104 atoms before the gas, 3×3 k-points and 510 eV", "whole_molecule": {"held_by": "1 bond between its N and the face's Ti", "shortest_distances_Å": {"its N to the face's Ti": 2.37}, "bader_charge_of_the_bound_molecule_e": -0.05, "binding_energy_eV": {"r²SCAN+rVV10": -1.35, "rev-vdW-DF2": -1.16, "optB88-vdW": -1.31, "spread": "0.19 eV (14%)"}, "vibrations": "calculated", "desorption": {"log10_prefactor_per_second_at_250_C": 17.6, "log10_rate_constant_per_second": {"r²SCAN+rVV10": [2.8, 5.7, 7.6], "rev-vdW-DF2": [5.0, 7.5, 9.1], "optB88-vdW": [3.2, 6.0, 7.9], "spread": [2.2, 1.8, 1.5]}}}, "fastest_reaction_by_r²SCAN+rVV10_at_250_C": {"equation": "aniline → NHPh* + H*, by N–H scission, with the H going to the face's N", "doubts": ["Some of these results are doubtful; see the notes after them."], "sort": "scission of its N–H bond at the face's N", "lengths_at_its_top_Å": {"N–H, parting": 1.37, "H–N, forming": 1.25}, "bader_charge_of_the_gas's_atoms_at_its_end_e": -0.31, "vibrations": "calculated and estimated", "log10_prefactor_per_second_at_250_C": 12.7, "notes_on_the_results": {"doubts": ["By r²SCAN+rVV10 at 250 °C its H could return within a second, so its rate holds only if that H is carried off."]}}, "other_reactions": [{"equation": "aniline → C₆H₆N* + H*, by C–H scission, on the face's metal atoms", "doubts": ["Some of these results are doubtful; see the notes after them."], "notes_on_the_results": {"doubts": ["Its reaction energy is that of a lower form of the product, to which no way was calculated."]}}, {"equation": "aniline → C₆H₆N* + H*, by C–H scission, with the H going to the face's N", "notes_on_the_results": {"doubts": ["At 250 °C its product mostly falls back."]}}]}, "Si₃N₄": {"cell": "1.16 nm², 105 atoms before the gas, 1×1 k-points and 510 eV", "whole_molecule": {"held_by": "1 hydrogen bond between its H and the face's N", "shortest_distances_Å": {"its H to the face's N": 2.11}, "bader_charge_of_the_bound_molecule_e": -0.02, "binding_energy_eV": {"r²SCAN+rVV10": -0.89, "rev-vdW-DF2": -0.82, "optB88-vdW": -0.97, "HSE06-D3(BJ)": -0.98, "ωB97M-V": -0.91, "spread": "0.16 eV (18%)"}, "vibrations": "calculated", "desorption": {"log10_prefactor_per_second_at_250_C": 17.1, "log10_rate_constant_per_second": {"r²SCAN+rVV10": [7.8, 9.6, 10.8], "rev-vdW-DF2": [8.7, 10.3, 11.4], "optB88-vdW": [6.8, 8.8, 10.1], "HSE06-D3(BJ)": [6.8, 8.8, 10.1], "ωB97M-V": [7.6, 9.4, 10.7], "spread": [1.9, 1.5, 1.3]}}}, "fastest_reaction_by_r²SCAN+rVV10_at_250_C": {"equation": "aniline → NHPh* + H*, by N–H scission, opening one of the face's Si–N bonds", "sort": "scission of its N–H bond", "lengths_at_its_top_Å": {"N–H, parting": 1.36, "N–Si, parting": 1.89, "H–N, forming": 1.26, "N–Si, forming": 2.05}, "bader_charge_of_the_gas's_atoms_at_its_end_e": -0.46, "vibrations": "calculated", "log10_prefactor_per_second_at_250_C": 11.9}, "other_reactions": [{"equation": "NH₂* + aniline → NHPh* + NH₃", "r²SCAN+rVV10": {"reaction_energy_with_the_by_product_in_the_gas_eV": -0.27}}]}}, "inhibitor_layers": {"TiN(100)": {"form": "a layer of C₆H₆N from aniline, held by N–Ti bonds (aniline → C₆H₆N* + ½ H₂)", "doubts": ["Some of these results are doubtful; see the notes after them."], "molecules_in_the_cell": 8, "height_Å": 6.5, "bonds_to_the_face": {"N–Ti": {"for_each_molecule": 1.0, "mean_Å": 1.97}}, "share_of_the_face_hidden_from_above": 0.92, "widest_opening_from_above_Å": 0.9, "widest_opening_with_one_missing_Å": 2.0, "energy_of_adding_the_first_eV": {"r²SCAN+rVV10": -1.27, "rev-vdW-DF2": -0.99, "optB88-vdW": -1.19, "spread": "0.28 eV (22%)"}, "loss_by_H₂O": {"equation": "C₆H₆N* + H₂O → aniline + OH*", "note": "In r²SCAN+rVV10 its top is crossed far faster than this, and the rate is set by the escape of what leaves.", "reaction_energy_with_the_by_product_adsorbed_eV": {"r²SCAN+rVV10": -1.43, "rev-vdW-DF2": -1.23, "optB88-vdW": -1.3, "spread": "0.20 eV (14%)"}, "reaction_energy_with_the_by_product_in_the_gas_eV": {"r²SCAN+rVV10": 0.3, "rev-vdW-DF2": 0.34, "optB88-vdW": 0.52, "spread": "0.22 eV (73%)"}, "the_same_with_the_product_settled_to_a_lower_form_which_the_rates_do_not_use_eV": {"r²SCAN+rVV10": 0.02, "rev-vdW-DF2": 0.1, "optB88-vdW": 0.26, "spread": "0.24 eV"}, "vibrations": "calculated"}, "notes_on_the_results": {"doubts": ["The program warned of the cell with 4 molecules (density in vacuum).", "The program warned of the cell with 5 molecules (density in vacuum).", "The program warned of the cell with 6 molecules (density in vacuum).", "The program warned of the cell with 7 molecules (density in vacuum).", "The program warned of the cell with 8 molecules (density in vacuum).", "The program warned of the cell with 9 molecules (density in vacuum).", "The program warned of the layer with a hole (density in vacuum)."]}}, "Si₃N₄": {"no_layer": "No layer was built, since by r²SCAN+rVV10 the whole molecule leaves within a second even at 100 °C, and no reaction that was found would leave a lasting product within an hour at 1 kPa and up to 400 °C."}}, "precursor_on_a_full_layer": {"TiN(100)": {"cell": "1.78 nm², with 264 atoms in the slab and its layer, 2×2 k-points and a cutoff of 510 eV", "not_searched": ["The clean face's reaction LaCp₃ → C₁₅H₁₄La* + H*, by C–H scission, with the H going to the face's N wasn't searched here."], "whole_molecule": {"held_by": "no bond or hydrogen bond, going by distances", "shortest_distances_Å": {"its La to an inhibitor's H": 2.83}, "height_of_its_La_above_the_undisturbed_layer's_highest_heavy_atom_Å": 3.2, "bader_charge_of_the_bound_molecule_e": 0.0, "binding_energy_eV": {"r²SCAN+rVV10": -0.82, "rev-vdW-DF2": -0.7, "optB88-vdW": -0.99, "spread": "0.29 eV (35%)"}, "vibrations": "estimated", "desorption": {"log10_prefactor_per_second_at_250_C": 17.6, "log10_rate_constant_per_second": {"r²SCAN+rVV10": [9.1, 10.7, 11.8], "rev-vdW-DF2": [10.6, 11.9, 12.8], "optB88-vdW": [7.1, 9.1, 10.4], "spread": [2.8, 2.4]}}}, "other_reactions": [{"equation": "LaCp₃ → C₁₅H₁₄La* + H*, by C–H scission, with the H going to an inhibitor's N", "r²SCAN+rVV10": {"reaction_energy_eV": 2.08}, "notes_on_the_results": {"doubts": ["At 250 °C its product mostly falls back."]}}]}}, "precursor_on_a_layer_with_one_molecule_missing": {"TiN(100)": {"cell": "1.78 nm², with 251 atoms in the slab and its layer, 2×2 k-points and a cutoff of 510 eV", "not_searched": ["The clean face's reaction LaCp₃ → C₁₅H₁₄La* + H*, by C–H scission, with the H going to the face's N wasn't searched here."], "whole_molecule": {"held_by": "no bond or hydrogen bond, going by distances", "shortest_distances_Å": {"its La to an inhibitor's C": 3.46}, "height_of_its_La_above_the_undisturbed_layer's_highest_heavy_atom_Å": 1.9, "bader_charge_of_the_bound_molecule_e": -0.03, "binding_energy_eV": {"r²SCAN+rVV10": -0.96, "rev-vdW-DF2": -0.85, "optB88-vdW": -1.21, "spread": "0.36 eV (38%)"}, "vibrations": "estimated", "desorption": {"log10_prefactor_per_second_at_250_C": 17.6, "log10_rate_constant_per_second": {"r²SCAN+rVV10": [7.4, 9.4, 10.7], "rev-vdW-DF2": [8.7, 10.4, 11.6], "optB88-vdW": [7.0, 8.6]}}}, "fastest_reaction_by_r²SCAN+rVV10_at_250_C": {"equation": "LaCp₃ → C₁₅H₁₄La* + H*, by C–H scission, with the H going to an inhibitor's N", "doubts": ["Some of these results are doubtful; see the notes after them."], "sort": "scission of one of its C–H bonds at an inhibitor's N", "lengths_at_its_top_Å": {"C–H, parting": 1.43}, "reaction_energy_eV": {"r²SCAN+rVV10": 0.0, "rev-vdW-DF2": 0.22, "optB88-vdW": -0.19, "spread": "0.41 eV"}, "vibrations": "estimated", "log10_prefactor_per_second_at_250_C": 10.6, "notes_on_the_results": {"doubts": ["By r²SCAN+rVV10 at 250 °C its product mostly falls back, so its rate rests on the assumed further step, and would be higher if that is quicker."]}}}}, "comparison": {"about": "These are calculated steps on ideal slabs, and no forecast of whether or where a film grows, even where the methods agree. A rule that we built on such steps called 22 of 50 published cases of selective deposition rightly (44%), where always saying “no selectivity” gets 25. What follows comes from the same states as the rates above. The precursor's uptake is how often an empty site gains it for at least a second. Where the bound molecule stays that long, every collision is assumed to count, less any that a calculated saddle before that state turns back. Otherwise it's the collisions times the chance of its likeliest reaction that leaves its central atom there. It has a range where a product can fall back or carry that atom off, or where the whole molecule, if it ignored its neighbours, would fill most sites but leaves within a second, as the further step that uses that state up takes a second or no time. Where r²SCAN+rVV10 has a by-product leave within that second, its calculated exit is the further step, and gives no range. By our own criterion the inhibitor stays where a lone molecule takes the layer's form within 100 s at 100 Pa, and then can't return to the gas within a second. A form that loses an H to a metal, or an acidic one to a bare metallic nitride's N or a metal's adsorbed O (whose hop to the metal is assumed), stays instead unless it's over 0.2 eV uphill in free energy, with that H adsorbed or gone as H₂ at 0.1 Pa, and always where we lack the H's energy. The layer is then taken to be complete, unless heat removes one of its molecules, or takes one over the top of a scission on a metal (other than a β hydrogen's), within a second, which may only thin it, and the precursor then has no rate. Nor has it where a form that wouldn't last crosses such a top, or loses one of two fragments other than H, sooner than it returns to the gas. Otherwise, where no form stays the surface is taken to be clean, though a few molecules may still break there, and where only another form does, whose layer wasn't calculated, the precursor has no rate. A layer is full by our own cut-off on what a further molecule gains, and a missing molecule's site is as it was before the inhibitor came. Further bonds, cross-links and reactions of a molecule's leftover ligands are left out, and only a few sorts of loss were searched. A form that has given off a by-product is assumed not to return, though on a hydroxylated oxide it might, by taking a neighbouring OH's proton.", "the_inhibitor's_fate": {"TiN(100)": {"note": "These leave out its decomposition, which has no calculated rate.", "r²SCAN+rVV10": ["stays unless it decomposes", "stays unless it decomposes", "stays unless it decomposes"], "rev-vdW-DF2": ["stays unless it decomposes", "stays unless it decomposes", "stays unless it decomposes"], "optB88-vdW": ["stays unless it decomposes", "stays unless it decomposes", "stays unless it decomposes"]}, "Si₃N₄": {"r²SCAN+rVV10": ["reacts too slowly to stay", "reacts too slowly to stay", "reacts too slowly to stay"], "rev-vdW-DF2": ["reacts too slowly to stay", "reacts too slowly to stay", "reacts too slowly to stay"], "optB88-vdW": ["reacts too slowly to stay", "reacts too slowly to stay", "reacts too slowly to stay"], "HSE06-D3(BJ)": ["reacts too slowly to stay", "reacts too slowly to stay", "reacts too slowly to stay"], "ωB97M-V": ["reacts too slowly to stay", "reacts too slowly to stay", "reacts too slowly to stay"]}}, "log10_of_the_precursor's_uptake_on_TiN(100)_over_that_on_Si₃N₄": {"without the inhibitor": {"r²SCAN+rVV10": ["-2.3 to 0.0", "-2.4 to 0.4", "-2.1 to 1.1"], "rev-vdW-DF2": ["-6.1 to 0.2", "-5.1 to 0.8", "-4.2 to 1.1"], "optB88-vdW": ["-2.8 to 0.0", "-3.2 to 0.0", "-3.4 to 0.0"], "spread": [3.8, 2.7, 2.1]}}, "at_250_C": {"without the inhibitor": "By r²SCAN+rVV10, on TiN(100) the precursor is taken up by reacting (LaCp₃ → C₁₅H₁₄La* + H*, by C–H scission, on the face's metal atoms), at about 10^1 s⁻¹, or at about 10^4 s⁻¹ if the product of another path (LaCp₃ → La(C₅H₅)₂* + C₅H₅*), which can fall back, is used up at once. On TiN(100) that holds only if the H that it loses doesn't return. On Si₃N₄ the precursor is taken up by reacting (N–H* + LaCp₃ → N–La(C₅H₅)₂* + CpH), at about 10^4 s⁻¹. Its calculated uptake is left undecided between the two by all 3 methods. It's over 1 s⁻¹ on both by r²SCAN+rVV10 and optB88-vdW."}}, "run_times": {"about": "Measured hours of all the calculations that this pair draws on, most of which other records share. A card is a GPU.", "programs": ["dft", "dft", "PET-MAD-S 1.6.0", "simple-dftd3 1.7"], "r²SCAN+rVV10": {"core_hours": 1805.42}, "rev-vdW-DF2": {"core_hours": 166.51}, "optB88-vdW": {"core_hours": 249.33}, "HSE06-D3(BJ)": {"core_hours": 5.06, "card_hours": 0.05}, "ωB97M-V": {"core_hours": 28.27, "card_hours": 0.08}, "searches, and other runs": {"core_hours": 714.68, "card_hours": 0.2}}}